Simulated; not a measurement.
{"formula": "TlPuCl6", "space_group": "R-3", "property": "relaxed structure and formation energy", "method": {"name": "r²SCAN+U (U = 1 eV on Pu)", "program": "dft", "known_error": "On 18 oxides and halides of Np and Pu in our tests, each left out of the fit of its elements' energies, it missed measured formation enthalpies by 0.04 eV per atom on average, but, partly against estimated enthalpies, it put some halides 0.05 to 0.27 too low."}, "notes": ["A learned potential took the relaxation's first steps, and DFT finished it. No distortion of lower symmetry was looked for, except any that an order of spins or orbitals brings, so the crystal may be unstable against one.", "The values with spin–orbit coupling rest on a further run, with no atom moved and the spins started along c. All the others leave it out.", "The hull is built from a list of measured and predicted phases of these elements, in the same method. Most of those were relaxed by a learned potential and then loosely by DFT, which in a few left the potential's cell as it was.", "The energies of the metals with a U, and of O₂, F₂ and Cl₂, each have a shift that is fitted to measured formation enthalpies.", "The density takes Pu's mass number as 244.", "The formation energy is relative to hcp Tl, Pu's fitted energy and Cl₂'s fitted energy.", "Our list of phases has no other structure of this formula, so none was compared.", "The moments on plutonium are the spins alone, without the orbital moment, which opposes the spin and is usually as large or larger. The real moments on plutonium, and their order, may be quite different, or they may vanish.", "Plutonium has no stable isotope, so this crystal is radioactive.", "The formation energy isn't corrected for spin–orbit coupling.", "In our tests on NpO₂ and PuO₂, the gap in r²SCAN+U was 0.9 to 1.4 eV too narrow (against the measured gaps in McCleskey et al., J. Appl. Phys. 113, 013515, 2013).", "r²SCAN+U can choose the wrong magnetic order, or give one to a crystal that really has none."], "caution": "Some of these results are doubtful; see the notes after them.", "structure": {"cell": {"a": 6.842, "c": 19.193}, "sites": [["Tl", "3a", 0, 0, 0], ["Pu", "3b", 0, 0, 0.5], ["Cl", "18f", 0.0085, 0.3957, 0.0909]], "relaxed_in": "r²SCAN+U (U = 1 eV on Pu)", "before_relaxation": {"source": "a calculated one from the Alexandria database", "space_group": "R-3", "cell": {"a": 7.029, "c": 19.464}, "sites": [["Tl", "3a", 0, 0, 0], ["Pu", "3b", 0, 0, 0.5], ["Cl", "18f", 0.021, 0.396, 0.0917]]}}, "values": {"formation_energy_eV_per_atom": -1.533, "energy_above_hull_meV_per_atom": 127, "band_gap_eV": 0.96, "gap_is_direct": false, "least_direct_gap_eV": 1.13, "density_g_per_cm3": 4.23, "volume_Å3_per_atom": 32.42, "magnetic_order": "ferromagnetic", "kind_of_order_is_decided_in_this_method": true, "net_moment_μB_per_formula_unit": 3.0, "band_gap_with_spin_orbit_eV": 0.96, "dimensions_of_bonding": 3, "is_polar": false, "nearest_neighbours_Å": {"Pu–Cl": 2.52, "Tl–Cl": 3.2}, "neighbours": {"Tl": "6 Cl at 3.20 Å [TlCl₆ octahedron, angles 87 to 93°]", "Pu": "6 Cl at 2.52 Å [PuCl₆ octahedron]", "Cl": "1 Pu at 2.52 Å and 1 Tl at 3.20 Å"}, "lowest_mixture_of_other_formulas": [{"formula": "PuCl3", "space_group": "P6_3/m", "share_of_atoms": 0.5, "formation_energy_eV_per_atom": -2.461, "structure_is_from": "the Materials Project"}, {"formula": "TlCl3", "space_group": "C2/m", "share_of_atoms": 0.5, "formation_energy_eV_per_atom": -0.859, "structure_is_from": "the Materials Project"}], "energy_above_that_mixture_meV_per_atom": 127}, "notes_on_the_results": {"notes": ["Through its 6 Cl, Tl shares corners with 6 Pu. Through its 6 Cl, Pu shares corners with 6 Tl.", "Occupations of the f shells' natural orbitals, out of 1 for each spin, with U = 1 eV on Pu: Pu, majority 0.99 × 3, 0.40 × 3, 0.00 and minority 0.17 × 3, 0.05 × 3, 0.00. These 5f orbitals are found without spin–orbit coupling, which would mix them, so the real states are combinations of them.", "The electrons with a U may settle in several states, and this is the lowest that a search found in this cell.", "The band gap is indirect, from Γ to the zone-boundary point k = (0, 0.5, 1). Both edges of the gap belong to the majority spin. The least direct gap within one spin lies at a point near k = (0.37, −0.04, 1.38). Here k is in the reciprocal axes of the conventional cell."]}, "run_times": {"relaxation_and_ground_state": ["The learned potential PET-OMat, first guess at the structure, which DFT may not use (8 atoms): 12 s on 4 vCPUs (AMD EPYC).", "r²SCAN+U single point, 6 runs (spin-polarised): from 20 s (8 atoms, 25 k-points, light settings) to 72 s (8 atoms, 50 k-points) on 4 vCPUs (Intel Xeon), summing to 4.7 min.", "r²SCAN+U single point, 3 runs (spin-polarised): from 19 s to 38 s (both of those: 16 atoms, 32 k-points, light settings) on 16 vCPUs, summing to 82 s.", "r²SCAN+U search for the lowest filling of the orbitals, 2 runs (8 atoms, spin-polarised, light settings): 23 s (16 k-points) and 2.6 min (2×2×2 k-mesh) on 4 vCPUs (Intel Xeon).", "r²SCAN+U relaxation, 4 runs (spin-polarised): from 42 s (8 atoms, 81 k-points, 2 steps) to 87 s (16 atoms, 98 k-points, 2 steps) on 16 vCPUs (Intel Xeon), summing to 4.5 min.", "r²SCAN+U single point with band energies, 2 runs (8 atoms, 196 k-points, spin-polarised): 23 s (bands at 40 k-points) and 41 s (bands at 91 k-points) on 16 vCPUs (Intel Xeon).", "r²SCAN+U single point with band energies (8 atoms, 4×4×4 k-mesh, bands at 13 k-points, spin-polarised): 42 s on 4 vCPUs (Intel Xeon).", "r²SCAN+U+SOC single point with band energies (8 atoms, 4×4×4 k-mesh, bands at 13 k-points): 33 s on 16 vCPUs (AMD EPYC).", "Together these used 2.6 vCPU-hours."]}}